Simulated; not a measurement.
{"formula": "C12H14Cl2O5S", "space_group": "P-1", "property": "Bader charges", "method": {"name": "r²SCAN+rVV10, with Bader's analysis of the density", "program": "our DFT code", "known_error": "In our tests on over 100 crystals, our DFT code's and VASP's mean charges of an element differed by 0.01 e in the median, and by about 0.3 e at most, in perchlorates, where our DFT code's match a calculation with all the electrons."}, "notes": ["Sites are numbered by element in the order of the structure's list, and are given only where an element's atoms differ by 0.05 e or more.", "A Bader charge is not an oxidation state: in a salt it's usually smaller, and in an alloy it also counts how the atoms share the space.", "Our own script averages the atoms' charges, and gives any maximum of the density on a bond between two like atoms of a non-metal or metalloid to those atoms.", "The remaining notes are on the crystal's structure and ground state.", "In a crystal of molecules, the gap in r²SCAN+rVV10 was typically 35 to 45% narrower than by G₀W₀ in our tests."], "values": {"mean_charges_e": {"C": 0.2, "H": 0.21, "O": -1.24, "S": 1.25, "Cl": -0.25}, "charges_of_unlike_sites_e": {"C1": -0.01, "C2": -0.05, "C3": -0.03, "C4": 0.99, "C5": 0.58, "C6": 0.63, "C7": -0.02, "C8": -0.21, "C9": 0.22, "C10": -0.03, "C11": 0.59, "C12": -0.2, "H1": 0.11, "H2": 0.05, "H3": 0.09, "H4": 0.08, "H5": 0.1, "H6": 0.11, "H7": 0.65, "H8": 0.07, "H9": 0.64, "H10": 0.14, "H11": 0.11, "H12": 0.09, "H13": 0.64, "H14": 0.1, "O1": -1.23, "O2": -1.22, "O3": -1.18, "O4": -1.33, "O5": -1.22}, "mean_basin_volumes_Å3": {"C": 8.9, "H": 5.2, "O": 16.4, "S": 17.4, "Cl": 29.6}}, "structure": {"cell": {"a": 7.981, "b": 8.833, "c": 11.183, "alpha": 106.33, "beta": 103.83, "gamma": 103.99}, "sites": [["C", "2i", 0.0058, 0.219, 0.0988], ["C", "2i", 0.0154, 0.0846, 0.7502], ["C", "2i", 0.0239, 0.8328, 0.0361], ["C", "2i", 0.1109, 0.1516, 0.8974], ["C", "2i", 0.1462, 0.7769, 0.8612], ["C", "2i", 0.1885, 0.9406, 0.2703], ["C", "2i", 0.1948, 0.881, 0.131], ["C", "2i", 0.2097, 0.3977, 0.5413], ["C", "2i", 0.2637, 0.8406, 0.3497], ["C", "2i", 0.3187, 0.8185, 0.9545], ["C", "2i", 0.3446, 0.8701, 0.0893], ["C", "2i", 0.4311, 0.4532, 0.7859], ["H", "2i", 0.0334, 0.9652, 0.7052], ["H", "2i", 0.0762, 0.1714, 0.7071], ["H", "2i", 0.1391, 0.2495, 0.1701], ["H", "2i", 0.1107, 0.4194, 0.5909], ["H", "2i", 0.1875, 0.4339, 0.455], ["H", "2i", 0.2037, 0.2673, 0.5107], ["H", "2i", 0.2416, 0.7297, 0.7171], ["H", "2i", 0.3116, 0.4656, 0.8139], ["H", "2i", 0.3992, 0.1492, 0.3184], ["H", "2i", 0.4087, 0.8647, 0.3646], ["H", "2i", 0.4344, 0.8134, 0.9209], ["H", "2i", 0.4277, 0.3235, 0.7552], ["H", "2i", 0.4044, 0.1199, 0.8657], ["H", "2i", 0.4433, 0.4678, 0.1328], ["O", "2i", 0.1243, 0.7348, 0.7318], ["O", "2i", 0.2763, 0.1897, 0.9515], ["O", "2i", 0.2902, 0.1112, 0.3426], ["O", "2i", 0.4285, 0.7013, 0.6978], ["O", "2i", 0.4909, 0.0901, 0.82], ["S", "2i", 0.4349, 0.5238, 0.6508], ["Cl", "2i", 0.1508, 0.6201, 0.2648], ["Cl", "2i", 0.2418, 0.9023, 0.5101]], "relaxed_in": "r²SCAN+rVV10", "starting_structure": "a measured one from the Crystallography Open Database"}, "ground_state": {"method": "r²SCAN+rVV10", "program": "our DFT code", "energy_above_hull_meV_per_atom": 225, "magnetic_order": "none"}, "notes_on_the_results": {"notes": ["The basins leave out 3% of the cell, where the density is under 0.001 electrons per bohr³.", "The remaining notes are on the crystal's structure and ground state.", "Its volume ends 7% smaller than in the measured structure from which it began. The calculation leaves out thermal and zero-point expansion."]}, "run_times": {"this_property": ["Our DFT code, r²SCAN+rVV10 single point with Bader charges (68 atoms, 60 k-points): 39 s on 16 vCPUs (AMD EPYC)."]}}